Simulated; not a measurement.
{"formula": "TmPt3", "space_group": "Pm-3m", "property": "Bader charges", "method": {"name": "r²SCAN, with Bader's analysis of the density", "program": "our DFT code", "known_error": "In our tests on ten compounds of lanthanides with 4f in the core, our DFT code's charge on the lanthanide was 0.03 to 0.08 e higher than VASP's, and no other element's differed by more."}, "notes": ["A Bader charge is not an oxidation state: in a salt it's usually smaller, and in an alloy it also counts how the atoms share the space.", "Our own script averages the atoms' charges, and gives any maximum of the density on a bond between two like atoms of a non-metal or metalloid to those atoms.", "Electrons between the atoms, as in an electride, count as an atom's unless the density has a maximum there.", "The values leave out spin–orbit coupling.", "The remaining notes are on the crystal's structure and ground state.", "Tm is calculated as trivalent, with its 4f electrons held in the core, so their moment and levels are left out. Its PAW file is pslibrary's, regenerated with an added f projector that was set by agreement with VASP.", "The ground state's values with spin–orbit coupling are our DFT code's without it, plus the changes that VASP finds in r²SCAN, since our DFT code can't add it with our PAW files that hold 4f electrons in the core."], "structure": {"cell": {"a": 4.056}, "sites": [["Tm", "1a", 0, 0, 0], ["Pt", "3c", 0, 0.5, 0.5]], "relaxed_in": "r²SCAN", "starting_structure": "a measured one from the Crystallography Open Database"}, "values": {"mean_charges_e": {"Tm": 1.74, "Pt": -0.58}, "mean_basin_volumes_Å3": {"Tm": 12.1, "Pt": 18.2}}, "ground_state": {"method": "r²SCAN", "program": "our DFT code", "energy_above_hull_meV_per_atom": 0, "magnetic_order_without_4f_moments": "none"}, "run_times": {"this_property": ["Our DFT code, r²SCAN single point with Bader charges (4 atoms, 3,456 k-points): 12 s on 4 vCPUs (AMD EPYC)."]}}